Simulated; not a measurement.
{"formula": "Hf3Ni", "space_group": "Pm-3n", "property": "electric field gradients and quadrupole couplings", "method": {"name": "r²SCAN", "program": "dft", "known_error": "In our tests on 74 crystals, 83 quadrupole couplings of various elements lay typically 10% from the measured ones, and within 25% four times in five, though small ones can be far off."}, "notes": ["The gradients are for atoms at rest. Vzz is the tensor's principal value of largest size. A coupling is the size of eQVzz/h, for the isotope's tabulated quadrupole moment Q (Stone, IAEA, INDC(NDS)-0833, 2021).", "Spin–orbit coupling is left out, which can move the gradients at and beside Hf. In our tests it moved some heavy elements' by next to nothing, and Bi's in Bi₂Se₃ by over half."], "structure": {"cell": {"a": 5.315}, "sites": [["Hf", "6c", 0.25, 0, 0.5], ["Ni", "2a", 0, 0, 0]], "relaxed_in": "r²SCAN", "starting_structure": "a guess, made by putting other elements into a known structure and scaling its cell"}, "values": {"sites": {"Hf": {"Vzz_1e21_V_per_m2": 37.7, "asymmetry": 0.0, "Vzz_axis": "along ⟨100⟩ (towards a neighbouring Hf)", "isotope": "177Hf", "quadrupole_coupling_size_MHz": 3071, "highest_NQR_line_MHz": 658}, "Ni": {"Vzz_1e21_V_per_m2": 0.0}}}, "ground_state": {"method": "r²SCAN", "program": "dft", "energy_above_hull_meV_per_atom": 249, "magnetic_order": "none"}, "notes_on_the_results": {"notes": ["Among the atoms of Hf, Vzz lies along 3 different directions.", "The remaining notes are on the crystal's structure and ground state.", "Another structure of this formula, one from Alexandria in space group Cmcm, lies 233 meV per atom below the crystal."]}, "run_times": {"this_property": ["r²SCAN single point with electric field gradients, 2 runs (8 atoms): 30 s (1,372 k-points) and 50 s (2,916 k-points) on 4 vCPUs (Intel Xeon)."]}}